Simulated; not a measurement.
{"formula": "GaNbF6", "space_group": "R-3", "property": "large polarons", "method": {"name": "r²SCAN, by Fröhlich's model and Feynman's solution of it, from the band masses, the Born charges and the vibrations at Γ", "program": "dft", "known_error": "In our tests on six simple semiconductors and halides, the electrons' coupling lay within 20% of the value that follows from measurements in five (listed by Devreese, arXiv:cond-mat/0004497) and was half of it in CuCl (whose measured phonon we took from memory), and holes, edges of d or f bands and compounds of Pb, Bi or Po weren't tested."}, "notes": ["The remaining notes are on the crystal's structure and ground state.", "The gap of a halide in r²SCAN is typically 25 to 35% too narrow, by our tests."], "caution": "Some of these results are doubtful; see the notes after them.", "values": {"electron_frohlich_coupling": null, "electron_polaron_binding_meV": null, "electron_polaron_mass_m_e": null, "hole_frohlich_coupling": null, "hole_polaron_binding_meV": null, "hole_polaron_mass_m_e": null, "mean_longitudinal_polar_phonon_meV": null}, "structure": {"cell": {"a": 5.301, "c": 17.338}, "sites": [["Ga", "3a", 0, 0, 0], ["Nb", "3b", 0, 0, 0.5], ["F", "18f", -0.0034, 0.2902, 0.5643]], "relaxed_in": "r²SCAN", "starting_structure": "a calculated one, made by putting other elements into a structure from the Materials Project or the Crystallography Open Database and relaxing it with the learned potential PET-OMat"}, "ground_state": {"method": "r²SCAN", "program": "dft", "energy_above_hull_meV_per_atom": 74, "magnetic_order": "none"}, "notes_on_the_results": {"notes": ["A vibration at Γ is imaginary, at 33i cm⁻¹, so the crystal would distort. That vibration's kinetic energy is 67% Ga and 31% F. The model can't be solved with that vibration. ε∞, which doesn't depend on the vibrations, is 2.56."]}, "run_times": {"this_property": ["r²SCAN DFPT Γ-point phonons, permittivity and Born charges with their ground state (8 atoms, 81 k-points, further k-points of its own for the field's response): 18 s on 16 vCPUs (AMD EPYC).", "r²SCAN single point with band energies, 3 runs (8 atoms, 81 k-points): from 6 s (bands at 22 k-points) to 16 s (bands at 189 k-points) on 4 vCPUs (AMD EPYC), summing to 29 s.", "Together these used 6.7 vCPU-minutes."]}}